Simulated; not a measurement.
{"formula": "Mg2Co3Sn", "space_group": "R-3m", "property": "magnetic moments under pressure", "method": {"name": "r²SCAN, from cells of slightly less and more volume with the shape and atoms relaxed, at 0 K", "program": "dft", "known_error": "In our tests of r²SCAN on three strongly magnetic metals, the net moment's fall with pressure was within 12% of the measured one in two of them, but three times too small in YFe₂, and in 29 crystals whose d ln m/d ln V was 1 or more, another meta-GGA found no magnetic order in half, and typically differed by a factor of two in the rest."}, "notes": ["The values leave out spin–orbit coupling.", "The remaining notes are on the crystal's structure and ground state.", "r²SCAN puts the magnetic metals Cr, Fe and Co too low in energy beside many of their compounds, so one that has been made can seem unstable, most of all where that element is among its competing phases.", "r²SCAN can give a metal moments that are too large, or that the real one lacks, and can choose the wrong order."], "values": {"log_moment_slope_with_log_volume": 0.57, "hydrostatic_bulk_modulus_GPa": 104}, "structure": {"cell": {"a": 5.023, "c": 12.788}, "sites": [["Mg", "6c", 0, 0, 0.386], ["Co", "9d", 0.5, 0, 0.5], ["Sn", "3a", 0, 0, 0]], "relaxed_in": "r²SCAN", "starting_structure": "a guess, made by putting other elements into a known structure and scaling its cell"}, "ground_state": {"method": "r²SCAN", "program": "dft", "energy_above_hull_meV_per_atom": 134, "magnetic_order": "ferromagnetic"}, "notes_on_the_results": {"notes": ["With 2% less and more volume (steps of 0.02 in ln V), and the shape and atoms relaxed, in the same magnetic order, the pressure changes by +2.17 and −1.98 GPa, which is a bulk modulus of 104 GPa. Each 1% of volume changes a by 0.33% and c by 0.35%.", "The integral of the spin density's size, which is 1.01 μB per atom, changes by −1.17% when squeezed and by +1.13% when stretched, so d ln m/d ln V is 0.57. The net moment changes by −0.046 and +0.040 μB per formula unit."]}, "run_times": {"this_property": ["r²SCAN relaxation in a fixed cell, 5 runs (6 atoms, 1,024 k-points, spin-polarised): from 7 s (1 step) to 25 s (3 steps) on 16 vCPUs, summing to 73 s."]}}